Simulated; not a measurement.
{"material": "amorphous La₈₉Al₁₁ oxide", "nominal_atomic_percent": {"Al": 4.4, "La": 35.6, "O": 60.0}, "how_its_cells_were_made": "The learned potential PET-MAD-S 1.6 cooled 6 melts of about 100 atoms (starting temperature 3600 to 4100 K) at 80 to 270 K/ps, with its pressure corrected to DFT's, to 45% of their starting temperature, and then to 300 K in a few ps. VASP, in r²SCAN+rVV10 without spin, then relaxed each glass's atoms and volume at 0 K. Springs kept the hot anions from pairing. So fast a quench leaves more disorder than a real glass has, and the composition may really crystallise or unmix.", "cell": "Number 2 of 6. One cell's values scatter about the glass's.", "atoms_in_the_cell": {"Al": 5, "La": 35, "O": 60}, "structure": {"method": "A learned potential's quench, last relaxed in r²SCAN+rVV10 by our DFT code.", "cubic_cell_side_angstrom": 11.745, "positions_angstrom": {"Al": [[3.86, 2.13, 2.47], [8.83, 0.75, 2.35], [7.53, 6.75, 0.81], [8.91, 4.11, 7.94], [6.59, 10.94, 6.87]], "La": [[10.26, 6.53, 2.33], [9.6, 1.11, 5.94], [3.71, 2.45, 10.76], [6.39, 9.36, 10.46], [2.19, 2.15, 5.99], [7.27, 1.32, 10.59], [1.09, 9.52, 10.75], [0.67, 4.69, 9.64], [3.58, 4.74, 8.11], [4.97, 7.94, 2.66], [3.74, 11.03, 8.55], [6.7, 4.87, 10.01], [4.01, 11.11, 0.73], [1.87, 4.79, 1.56], [2.26, 7.91, 8.03], [3.51, 10.4, 4.98], [10.23, 3.31, 0.65], [6.75, 3.55, 1.9], [3.79, 7.03, 11.15], [11.14, 3.77, 4.28], [8.61, 9.16, 4.32], [6.3, 2.55, 6.99], [10.34, 7.02, 6.98], [9.66, 10.1, 0.7], [0.34, 10.52, 6.26], [0.92, 0.74, 2.61], [5.83, 7.62, 6.78], [7.97, 5.35, 4.87], [10.17, 6.9, 10.67], [1.61, 6.45, 5.16], [9.41, 10.51, 8.65], [6.2, 0.26, 3.82], [1.2, 8.72, 2.59], [0.53, 0.98, 9.47], [4.41, 4.73, 4.56]], "O": [[3.31, 1.35, 3.95], [6.59, 10.09, 5.31], [2.59, 0.32, 10.38], [6.64, 9.71, 8.13], [3.76, 6.27, 6.41], [5.23, 3.2, 8.96], [6.4, 3.54, 4.53], [5.07, 9.0, 0.55], [2.05, 2.86, 8.67], [10.9, 0.39, 7.74], [0.04, 1.53, 4.9], [5.92, 6.21, 0.45], [5.25, 0.32, 6.57], [8.36, 1.34, 3.92], [10.97, 10.94, 10.54], [10.09, 8.35, 8.89], [4.74, 10.36, 2.95], [1.31, 10.02, 8.46], [5.13, 6.45, 9.08], [9.73, 10.32, 5.98], [7.85, 7.16, 2.51], [6.05, 3.17, 11.49], [3.58, 9.14, 9.97], [8.17, 3.03, 9.13], [1.19, 5.68, 7.51], [10.45, 5.98, 4.85], [9.98, 5.3, 8.73], [5.4, 1.4, 1.98], [8.22, 7.48, 6.01], [4.2, 3.35, 6.39], [5.88, 6.55, 4.56], [9.47, 3.45, 6.39], [2.36, 0.04, 6.69], [8.23, 1.84, 1.06], [8.15, 10.87, 10.68], [1.83, 4.18, 4.61], [3.99, 9.19, 6.95], [3.06, 6.98, 1.55], [1.8, 10.44, 1.15], [9.2, 4.31, 2.87], [1.32, 10.59, 4.06], [10.47, 0.43, 1.85], [8.52, 5.37, 0.19], [8.01, 10.9, 2.44], [2.82, 4.63, 10.94], [11.49, 5.28, 0.25], [8.2, 8.06, 11.54], [7.79, 0.43, 7.37], [5.38, 11.73, 10.51], [0.21, 3.11, 2.2], [2.74, 1.73, 1.2], [0.53, 8.21, 6.29], [4.17, 3.87, 2.37], [11.37, 2.78, 10.51], [3.04, 8.2, 4.11], [11.23, 8.36, 0.41], [1.4, 7.15, 10.07], [7.37, 4.9, 7.37], [10.49, 8.78, 3.0], [0.71, 6.28, 2.93]]}}, "density": {"method": "The volume that VASP's r²SCAN+rVV10 gave after the learned potential's quench.", "known_error": "It was 4% from the measured density (root mean square) in 45 oxide glasses and dense films.", "g_per_cm3": 6.11}, "thermal_conductivity": {"method": "Calculated by the harmonic theory of Allen and Feldman, in r²SCAN+rVV10 without spin, by our plane-wave PAW DFT code. That relaxed the cell's atoms again at its volume, to 0.003 eV/Å, and found its force constants by perturbation theory, at 500 eV and Γ. They were interpolated to 4×4×4 wavevectors, with the long-ranged forces of the Born charges. A mode's diffusivity sums its couplings to the others by the heat flux, and we gave that sum's delta function a Gaussian's standard deviation of 0.81 meV, which is four spacings of the lower half of the modes. The modes have Bose–Einstein statistics, and the structure is frozen at every temperature. Anharmonicity, the long free paths of sound waves, any electrons' heat and a film's interfaces are left out.", "known_error": "It usually reads low, and it failed its check on films. For about 55 bulk oxide glasses at room temperature, it gave a median 0.8 of the measured value, and 0.65 to 1.1 for eight in ten. About a quarter of those were measured as diffusivities, which we multiplied by our own heat capacities. For 19 oxide and nitride films the median was 0.8 too, but that range was 0.5 to 1.6, and it predicted the changes between one laboratory's films no better than assuming none. In–Zn and In–Ga–Zn oxides read 0.45 to 0.75, and no oxide of Hf or Zr could be checked. Other temperatures are nearly unchecked, and the cold values can be much lower still, as Si₃N₄'s was at 100 K.", "at_300_k_w_per_m_k": 0.739, "along_x_y_and_z_at_300_k_w_per_m_k": [0.728, 0.741, 0.749], "by_temperature_w_per_m_k": {"100 K": 0.444, "150 K": 0.575, "200 K": 0.656, "250 K": 0.706, "300 K": 0.739, "400 K": 0.777, "500 K": 0.797, "600 K": 0.809}}, "dielectric_response": {"method": "Perturbation theory in r²SCAN+rVV10 by our DFT code, on a shifted 2×2×2 mesh, with the ions' part from the harmonic modes at Γ. One soft mode can dominate that part in a cell.", "known_error": "These weren't themselves checked against measurements. In 356 oxide cells both constants were a median 2% above those of a method in VASP, whose static constant erred by about 25% against measured oxides. That one was 1.6 to 1.8 times too high for five of nine films with much La or Zr, and only 0.4 to 0.6 of the four highest measured constants, those of Nb₂O₅, SrTa₂O₆, LaLuO₃ and a bismuth borate.", "electronic_dielectric_constant": 4.24, "static_dielectric_constant": 27.5, "mean_born_charges_e": {"Al": 2.52, "La": 4.06, "O": -2.58}}, "notes_on_the_results": {"remarks": ["1 of the 6 melts showed Bragg peaks at first, and ended amorphous only when cooled again, faster."]}, "run_times": ["r²SCAN+rVV10 relaxation, perturbation theory with a field and Allen–Feldman sums in our DFT code (100 atoms): 790 s on 16 vCPUs (AMD EPYC)."]}